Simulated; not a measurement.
{"formula": "CaScIn4O8", "space_group": "R3m", "property": "optical response and colour of a metal", "method": {"name": "r²SCAN", "program": "dft", "known_error": "In our tests on 21 metals, its reflectance near 633 nm missed the measured one by 4 percentage points in the median, but by 19 to 28 in copper, TiN and AuAl₂, and in an earlier test by 38 in VN."}, "notes": ["The spectrum is that of independent particles, without local fields or spin–orbit coupling. The free electrons' damping isn't calculated, but taken as 0.1 eV. The transitions between bands are smeared by 0.1 eV, and their lifetimes, which would smooth peaks and dips, are left out.", "A reflectance is a flat surface's at normal incidence, and the colour is that of its mirror reflection in daylight. They and ε are means over polarisations. The film is free-standing and has that mean ε, and the sunlight is AM1.5G. The sphere is far smaller than the wavelength, and a value for a range is a mean over photon energy. The dip is the lowest clear local minimum from 390 to 750 nm, and its place is only rough.", "The lowest plasmon is taken as the first energy at which ε₁ rises through zero with an ε₂ under 2, or under 5 if that zero is sharp. The strongest peak of energy loss can lie far higher."], "structure": {"cell": {"a": 6.549, "c": 15.896}, "sites": [["Ca", "3a", 0, 0, 0], ["Sc", "3a", 0, 0, 0.3722], ["In", "3a", 0, 0, 0.7507], ["In", "9b", 0.1656, 0.8344, 0.2089], ["O", "3a", 0, 0, 0.1404], ["O", "3a", 0, 0, 0.6135], ["O", "9b", 0.1501, 0.8499, 0.4608], ["O", "9b", 0.188, 0.812, 0.9573]], "relaxed_in": "r²SCAN", "starting_structure": "a calculated one from the Alexandria database"}, "values": {"unscreened_plasma_energy_of_free_electrons_eV": 2.31, "polarisation_of_plasmon_and_onset": "none, as they are those of the mean ε", "lowest_plasmon_eV": 0.92, "interband_onset_eV": 1.07, "width_of_clear_window_above_plasmon_eV": 0.15, "reflectance_percent": {"450 nm": 9, "550 nm": 8, "633 nm": 4, "650 nm": 4}, "permittivity_at_633_nm": {"ε1": 2.0, "ε2": 0.55}, "dip_in_reflectance": {"wavelength_nm": 650, "reflectance_percent": 4}, "interband_ε2": {"0.5 eV": 0.0, "0.75 eV": 0.0, "1 eV": 0.17, "1.25 eV": 4.1, "1.5 eV": 2.9, "2 eV": 0.44, "3 eV": 0.7, "5 eV": 0.95}, "colour_CIELAB": {"L*": 33, "a*": -11, "b*": -3, "C*": 11}, "sunlight_absorbed_by_an_opaque_piece_percent": 81, "daylight_through_a_10_nm_film_percent": 91, "width_of_hyperbolic_range_eV": 0.0, "absorption_of_a_small_sphere_in_water_um2_per_um3": {"400 to 700 nm": 5.1, "700 to 1350 nm": 11}, "mean_interband_ε2_from_800_to_2500_nm": 1.5}, "ground_state": {"method": "r²SCAN", "program": "dft", "energy_above_hull_meV_per_atom": 91, "magnetic_order": "none"}, "notes_on_the_results": {"notes": ["With the transitions between bands, the lowest plasmon lies at 0.92 eV, where the mean ε₁ rises through zero and ε₂, with the free electrons' part, is 0.68. By axis, the lowest plasmons are: 0.94 eV across c and 0.89 eV along c.", "Up to 8 eV, the mean ε₂ of the transitions between bands has local peaks of 4.1 at 1.3 eV, 1.3 at 2.5 eV and 2.9 at 5.4 eV. It first reaches 1 at 1.07 eV. It stays under 1 from the plasmon up to 1.07 eV, which is a clear window of 0.15 eV.", "At 633 nm, depending on the polarisation, it reflects 5% across c and 3% along c, a contrast of 2 points.", "Between 0.5 and 5 eV, a small sphere of it in water absorbs with its most prominent peak at 0.77 eV, where its cross-section for each volume is 62 μm² per μm³ and ε is −3.5 + 1.2i for the polarisation that absorbs most. The sphere's plasmon needs ε₁ near −3.5 and a small ε₂.", "From 1.44 eV to 1.70 eV, ε₁ is negative for one polarisation and positive for another, and that is the widest of several such stretches. But to count as hyperbolic it has to be larger in size than ε₂ in both, and no such range is 0.05 eV wide. Within that stretch it comes nearest at 1.60 eV, where ε is 0.95 + 1.7i across c and −0.51 + 3.0i along c.", "The remaining notes are on the crystal's structure and ground state.", "The ground state's Fermi level lies about 2.0 eV above a gap of about 1.7 eV, with 1 electron between them for every 14 atoms, and about 0.4 eV below a gap of about 0.6 eV, with 1 hole between them for every 14 atoms."]}, "run_times": {"this_property": ["r²SCAN single point with independent-particle optics (14 atoms, 7×7×7 k-mesh, 132 bands, k·p interpolation between the k-points): 1.7 min on 4 vCPUs (AMD EPYC)."]}}